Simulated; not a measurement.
{"property": "formation energy and charge levels of a defect in a 2D semiconductor or insulator", "host": "monolayer MoSe₂ (2H)", "formula": "MoSe2", "defect": "vanadium (V) on a site of Mo beside F on a site of Se", "symbol": "V_Mo–F_Se", "series": ["Atoms on a site of Mo, beside F on a site of Se, in monolayer MoSe₂, with what is put in changing", "Monolayers with V on the site of a cation beside F on the site of an anion, with the host changing"], "method": "Plane-wave PAW DFT in our DFT code, on a free-standing monolayer that repeats only in its plane, with no symmetry and no vibrations. r²SCAN+rVV10 made 81 rough relaxations in a cell of 48 sites at one k-point, from different sites, remade bonds, random moves and net spins, and from the lowest neutral shapes among 120 relaxations in a learned potential. The search had no starts from the learned potential PET-MAD. In 3,051 other cases its starts gave a neutral form over 0.1 eV (4% of a typical gap) below the other first starts' in 1.0%, and such a form of another defect in 2.4%. That test covered only neutral states. r²SCAN+rVV10 relaxed the lowest few at each charge in the main cell of 108 sites at Γ, and HSE06, which has no dispersion here, relaxed the lowest few of those, and each charge's shape at the next. r²SCAN+rVV10 also tried HSE06's lowest. rev-vdW-DF2 relaxed only r²SCAN+rVV10's lowest, or failing that HSE06's. Each of these three functionals has its own lattice, which is held. Forces were brought under 0.025 eV/Å. The charges from −2 to +2 were tried. The screened hybrid is a single point on HSE06's structure. It is r²SCAN with a share of exact exchange that follows the sheet's calculated screening, from 6% at short range to 100% at long range. Spin–orbit coupling is only in the values that name it, which are single points with any moment along the normal. Each listed charge's lowest state in the main cell was tested by our DFT code's search for lower electronic states. A charged cell is corrected to a lone defect by our own form of the dielectric-slab correction (after Komsa and others, Phys. Rev. X 4, 031044), with r²SCAN+rVV10's static polarisabilities and the far atoms' potentials.", "lab_check_and_known_error": "This kind missed its lab check for levels, sites and ionisation energies, and passed it for the type of doping. The levels were measured by tunnelling in Mo and W dichalcogenides on substrates, while these sheets are free, and are themselves uncertain by 0.1 to 0.35 eV. With spin–orbit shifts added, HSE06's one-electron levels missed 21 measured depths by 0.30 eV on average (14% of the gap, against a mark of 10%), mostly by being shallower, and ordered 87% of clearly different pairs rightly. Its charge transition levels missed 12 by 0.29 eV (15%), the screened hybrid's by 0.27 (14%), and both ordered only 55% rightly. HSE06 had the measured type of doping in 24 of 26 cases, and the site, shape or spin in 10 of 14, some of them measured on thicker crystals, and two hosts' ionisation energies missed by 3% on average. Before doubtful measurements were set aside those were 25 of 29, 10 of 15 and, for three hosts, 6%. No formation energy was checked against a measurement. In r²SCAN+rVV10, and mostly in Mo and W dichalcogenides, a cell about twice as large moved formation energies and levels by 0.02 eV on average (under 1% of the mean energy or gap), though a shallow carrier's can move by 0.2. In that functional VASP repeated 49 formation energies to 0.02 eV on average (0.7% of their mean size), and 99 levels to under 0.01 eV (0.3% of the gap). In 59 cases from across this kind, a search with three times the starts found an HSE06 state that was over 0.1 eV lower (4% of a typical gap) at 10 of 195 charges, by up to 0.85 eV, though at none in a Mo or W dichalcogenide.", "definitions": "A defect counts as named while its guests stay near their sites and no other atom leaves its own by most of a bond. Other defects of the same atoms, such as swaps, weren't searched in full. Charge transition levels are thermodynamic, between the lowest shapes and spins found at each charge, and include the weakly screened energy of charging a sheet in vacuum. Of the band gaps, only the screened hybrid's and G₀W₀'s have that energy too, so a level just beyond another method's edge (a negative depth) can be inside a free sheet's gap. The screened hybrid's depths can be a few tenths of an eV too large, as its gap is mostly wider than G₀W₀'s and lacks spin–orbit coupling. A substrate or a dielectric would narrow the gap, and make donors and acceptors shallower. A carrier spreads over the cell if its mean weight on the outer half of the atoms is over 60% of that on all. A charge that is only such a carrier isn't counted, and a method that doesn't hold a charge has no value for its levels. A defect that is positive at mid-gap acts as a donor, and one that is negative as an acceptor, while a neutral one may still be a deep trap. There two charges are given where a level lies within 0.1 eV, and a neutral defect's spread carrier counts as given up. The screening length is 2π times the in-plane polarisability. One-electron levels are Kohn–Sham eigenvalues above that method's valence band, aligned by the far atoms with no charge correction. They're among the ten bands on either side of the last filled one, less those that spread over the cell. Without spin or spin–orbit coupling each holds two electrons. HSE06's solid reservoirs have r²SCAN+rVV10's cells, which are scaled to its own minimum unless they hold layers, chains or molecules. In a limit that is rich in one of the host's elements, the monolayer sets the other's, and no further compound is considered. A method in which the monolayer is unstable against its elements has no such limits. Heights count from the bent sheet, and nearest atoms are in Å from the defect's middle, with z along the normal. Moments are Hirshfeld's. A small v is a vacancy.", "notes": ["HSE06 suits metals poorly, so its formation energies that rest on metallic vanadium are less sure, though the levels don't rest on that. In HSE06, r²SCAN+rVV10 and rev-vdW-DF2 that metal has a cohesion of about 3.5, 4.9 and 5.6 eV an atom.", "V_Mo–F_Se(0) has opposed moments in HSE06, which favours them, so it may be a broken-symmetry stand-in for the true spin state. Its largest moment is 1.0 μB there, and 0.0 in r²SCAN+rVV10.", "At the charge +2, HSE06 didn't hold a further hole at the defect.", "In HSE06 the level to the charge -2 lies well inside the conduction band, and isn't listed."], "host_values": {"lattice_constants_Å": {"HSE06": [3.281], "r²SCAN+rVV10": [3.304], "rev-vdW-DF2": [3.304]}, "bonds_in_HSE06_Å": {"Mo–Se": [2.51]}, "band_gap_eV": {"HSE06": 1.98, "screened hybrid": 2.44, "r²SCAN+rVV10": 1.57, "rev-vdW-DF2": 1.49, "r²SCAN+rVV10 with spin–orbit coupling": 1.46, "G₀W₀ from r²SCAN, on HSE06's structure": 2.18}, "valence_band_from_the_vacuum_eV": {"HSE06": -5.72, "screened hybrid": -5.99, "r²SCAN+rVV10": -5.58, "rev-vdW-DF2": -5.53, "r²SCAN+rVV10 with spin–orbit coupling": -5.48}, "static_screening_length_in_r²SCAN+rVV10_Å": 49.5, "carriers_trapped_by_the_perfect_sheet": {"about": "In the same cells and methods, the sheet with no defect was searched for a pair of holes or of electrons that traps itself, from joined atoms and broken bonds, and in HSE06 for a single carrier, from a few distortions. A positive depth means that they are lower trapped than in the band, and a negative one that the state is metastable. No barrier to trapping was calculated, and none of this was checked against a measurement.", "states": [{"carriers": "an electron", "structure_in_HSE06": "No bond is made or broken. The largest moment is 0.53 μB, on Mo.", "transition": "(0/-1)", "below_the_conduction_band_eV": {"HSE06": -0.29, "screened hybrid": -0.07}}]}, "formation_energy_eV_per_formula_unit": {"HSE06": -2.31, "r²SCAN+rVV10": -2.05, "rev-vdW-DF2": -1.85}}, "formation_energy_when_neutral_eV": {"from non-magnetic bcc V, F₂ gas, bcc Mo and solid Se (P3_121)": {"HSE06": -1.78, "r²SCAN+rVV10": -2.11, "rev-vdW-DF2": -1.91}, "on the two limits": "They are lower bounds, since a guest's own compounds with the host's elements may form first, which can raise them by several eV.", "Mo-rich, with V from non-magnetic bcc V and F from F₂ gas": {"HSE06": -2.93, "r²SCAN+rVV10": -3.13, "rev-vdW-DF2": -2.83}, "Se-rich, with V from non-magnetic bcc V and F from F₂ gas": {"HSE06": -4.09, "r²SCAN+rVV10": -4.15, "rev-vdW-DF2": -3.76}}, "energy_to_part_it_into_its_two_neutral_defects_eV": {"HSE06": 1.45, "r²SCAN+rVV10": 1.4, "rev-vdW-DF2": 1.44}, "charge_with_the_Fermi_level_at_mid_gap": {"HSE06": "0", "screened hybrid": "0", "r²SCAN+rVV10": "0", "rev-vdW-DF2": "0"}, "charges_stable_within_the_gap": {"HSE06": [0, -1], "screened hybrid": [1, 0, -1]}, "charge_transition_levels": [{"transition": "(+1/0)", "from_the_vacuum_eV": {"HSE06": -5.8, "screened hybrid": -5.83, "r²SCAN+rVV10": -5.82, "r²SCAN+rVV10 with spin–orbit coupling": -5.78}, "above_the_valence_band_eV": {"HSE06": -0.07, "screened hybrid": 0.16, "r²SCAN+rVV10": -0.24, "r²SCAN+rVV10 with spin–orbit coupling": -0.3}, "below_the_conduction_band_eV": {"HSE06": 2.05, "screened hybrid": 2.28, "r²SCAN+rVV10": 1.81, "r²SCAN+rVV10 with spin–orbit coupling": 1.76}}, {"transition": "(0/-1)", "from_the_vacuum_eV": {"HSE06": -4.26, "screened hybrid": -4.1, "r²SCAN+rVV10": -4.06, "rev-vdW-DF2": -3.9, "r²SCAN+rVV10 with spin–orbit coupling": -4.06}, "above_the_valence_band_eV": {"HSE06": 1.46, "screened hybrid": 1.89, "r²SCAN+rVV10": 1.52, "rev-vdW-DF2": 1.64, "r²SCAN+rVV10 with spin–orbit coupling": 1.42}, "below_the_conduction_band_eV": {"HSE06": 0.52, "screened hybrid": 0.55, "r²SCAN+rVV10": 0.05, "rev-vdW-DF2": -0.14, "r²SCAN+rVV10 with spin–orbit coupling": 0.04}}], "agreement_of_the_methods": "HSE06, r²SCAN+rVV10 and rev-vdW-DF2 agree on the sign of the formation energy from the elements, and span 0.33 eV, or 16% of the largest. HSE06, screened hybrid, r²SCAN+rVV10 and rev-vdW-DF2 agree on its charge at mid-gap. From the vacuum, the 3 functionals' (+1/0) levels span 0.03 eV, or 2% of HSE06's gap. From the vacuum, the 4 functionals' (0/-1) levels span 0.36 eV, or 18% of HSE06's gap.", "states": [{"charge": 1, "method": "HSE06", "net_spin_μB": 1, "structure": "One V lies 0.09 Å sideways from a site of Mo, with 1 F at 2.11 Å, 5 Se at 2.48 (×3) and 2.50 (×2) Å and 6 Mo at 3.18 (×2), 3.28 (×2) and 3.38 (×2) Å. One F lies 0.55 Å inwards from a site of Se, with 1 V at 2.11 Å and 2 Mo at 2.20 Å. The two sites are 2.52 Å apart. The V and the F are 2.11 Å apart.", "largest_moments_μB": ["V 1.27", "Mo 0.26", "Mo 0.26", "Mo -0.23", "Mo -0.23", "Mo -0.09", "Mo -0.09"], "Bader_charges_e": ["V +1.37", "F -0.76"], "one_electron_levels_in_the_gap_eV": {"HSE06": ["1.31: up, empty, 51% on Mo, 24% on V, 23% on Se", "1.64: up, empty, 44% on Mo, 30% on Se, 25% on V", "0.56: down, empty, 60% on Mo, 29% on Se, 10% on V"], "r²SCAN+rVV10 with spin–orbit coupling": ["0.06: empty", "1.15: empty", "1.35: empty", "1.40: empty"]}, "charge_correction_eV": 0.69, "nearest_atoms": ["V 0.00 -0.89 -0.09", "F 0.00 0.89 1.05", "Mo -1.61 1.85 -0.09", "Mo 1.61 1.85 -0.09", "Se -1.60 -1.86 1.57", "Se 1.60 -1.86 1.57", "Se 0.00 0.90 -1.79", "Se 1.63 -1.92 -1.66", "Se -1.63 -1.92 -1.66", "Se -1.61 3.70 1.60", "Se 1.61 3.70 1.60", "Se 3.22 0.93 1.61", "Se -3.22 0.93 1.61", "Mo 3.28 -0.95 -0.04", "Mo -3.28 -0.95 -0.04", "Mo 1.68 -3.83 -0.01", "Mo -1.68 -3.83 -0.01"]}, {"charge": 0, "method": "HSE06", "net_spin_μB": 0, "structure": "One V lies 0.06 Å along the normal from a site of Mo, with 1 F at 2.15 Å, 5 Se at 2.46 (×4) and 2.48 Å and 6 Mo at 3.21 (×2), 3.27 (×2) and 3.31 (×2) Å. One F lies 0.55 Å inwards from a site of Se, with 1 V at 2.15 Å and 2 Mo at 2.19 Å. The two sites are 2.51 Å apart. The V and the F are 2.15 Å apart.", "largest_moments_μB": ["V 1.04", "Mo -0.22", "Mo -0.22", "Mo -0.15", "Mo -0.15", "Se -0.07", "Se -0.07"], "Bader_charges_e": ["V +1.36", "F -0.76"], "one_electron_levels_in_the_gap_eV": {"HSE06": ["1.68: up, empty, 55% on Mo, 23% on V, 21% on Se", "1.87: up, empty, 56% on Mo, 26% on Se, 17% on V"], "r²SCAN+rVV10 with spin–orbit coupling": ["1.42 (×2): empty"]}, "nearest_atoms": ["V 0.00 -0.91 -0.10", "F 0.00 0.91 1.05", "Mo -1.61 1.88 -0.09", "Mo 1.61 1.88 -0.09", "Se 1.58 -1.82 1.57", "Se -1.58 -1.83 1.57", "Se 1.61 -1.89 -1.68", "Se -1.61 -1.89 -1.68", "Se 0.00 0.91 -1.78", "Se -1.61 3.73 1.61", "Se 1.61 3.73 1.61", "Se 3.22 0.95 1.60", "Se -3.22 0.95 1.60", "Mo 3.27 -0.93 -0.05", "Mo -3.27 -0.92 -0.05", "Mo 1.64 -3.79 -0.02", "Mo -1.64 -3.79 -0.02"], "next_states_found": [{"higher_by_eV": {"HSE06": 0.6}, "net_spin_μB": 2, "structure": "One V lies 0.07 Å along the normal and 0.14 Å sideways from a site of Mo, with 1 F at 2.23 Å, 5 Se at 2.41, 2.44, 2.52 (×2) and 2.54 Å and 6 Mo at 3.15, 3.19, 3.22, 3.31 and 3.46 (×2) Å. One F lies 0.58 Å inwards from a site of Se, with 2 Mo at 2.20 Å and 1 V at 2.23 Å. The two sites are 2.52 Å apart. The V and the F are 2.24 Å apart."}]}, {"charge": -1, "method": "HSE06", "net_spin_μB": 1, "structure": "One V lies 0.17 Å along the normal and 0.13 Å sideways from a site of Mo, with 5 Se at 2.43 (×2), 2.45 and 2.47 (×2) Å and 6 Mo at 3.19 (×2), 3.29 (×2) and 3.38 (×2) Å. One F lies 0.44 Å inwards and 0.22 Å sideways from a site of Se, with 2 Mo at 2.14 Å. The two sites are 2.51 Å apart. The V and the F are 2.64 Å apart.", "largest_moments_μB": ["V 1.33"], "Bader_charges_e": ["V +1.35", "F -0.76"], "one_electron_levels_in_the_gap_eV": {"HSE06": ["0.19: up, filled, 63% on Mo, 27% on Se, 10% on V", "0.23: up, filled, 45% on Mo, 25% on Se, 25% on V, 5% on F", "0.19: down, filled, 57% on Mo, 30% on Se, 12% on V", "0.25: down, filled, 62% on Mo, 31% on Se, 7% on V"], "r²SCAN+rVV10 with spin–orbit coupling": ["0.01: filled", "0.14: filled", "0.18 (×2): filled", "0.70: filled"]}, "charge_correction_eV": 0.73, "nearest_atoms": ["V 0.00 -1.12 -0.23", "F 0.00 1.12 1.17", "Mo -1.60 1.85 -0.05", "Mo 1.60 1.85 -0.05", "Se 1.56 -1.88 1.53", "Se -1.56 -1.88 1.53", "Se -1.69 -1.97 -1.76", "Se 1.69 -1.97 -1.76", "Se 0.00 0.83 -1.71", "Se -1.62 3.71 1.63", "Se 1.62 3.71 1.63", "Mo 1.66 -3.84 -0.06", "Mo -1.66 -3.84 -0.06", "Se 3.22 0.90 1.62", "Se -3.22 0.90 1.62", "Mo 3.28 -0.96 -0.05", "Mo -3.28 -0.96 -0.05", "Mo 0.00 4.67 -0.03"]}], "run_times": ["r²SCAN+rVV10 single point in our DFT code (48 atoms): 16 s on 4 vCPUs (AMD EPYC).", "r²SCAN+rVV10 rough relaxations of the search, up to eight in turn, in our DFT code, 21 runs (48 atoms): 93 to 3,037 s each on 4 vCPUs (AMD EPYC 9755).", "relaxations with a learned potential, and not DFT (48 atoms): 6 s on one shared H100.", "r²SCAN+rVV10 single point in our DFT code, 6 runs (108 atoms): 47 to 285 s each on 16 vCPUs (AMD EPYC, AMD EPYC 9755).", "r²SCAN+rVV10 relaxation in our DFT code, 13 runs (108 atoms): 147 to 627 s each on 16 vCPUs (AMD EPYC 9755, Intel Xeon 6975P-C).", "HSE06 single point in our DFT code (108 atoms): 20 s on one H200.", "HSE06 relaxation in our DFT code, 11 runs (108 atoms): 16 to 70 s each on one H100.", "HSE06 search for a lower electronic state in our DFT code, 4 runs (108 atoms): 72 to 134 s each on one H100.", "r²SCAN+rVV10 search for a lower electronic state in our DFT code, 5 runs (108 atoms): 626 to 3,049 s each on 16 vCPUs (AMD EPYC 9755, Intel Xeon 6975P-C).", "screened hybrid single point in our DFT code (108 atoms): 43 s on one H200.", "screened hybrid single point with a search for a lower electronic state in our DFT code, 4 runs (108 atoms): 145 to 192 s each on one H100.", "rev-vdW-DF2 single point in our DFT code (108 atoms): 37 s on 16 vCPUs (AMD EPYC).", "rev-vdW-DF2 relaxation with a search for a lower electronic state in our DFT code, 4 runs (108 atoms): 222 to 716 s each on 16 vCPUs (AMD EPYC 9755, Intel Xeon 6975P-C).", "r²SCAN+rVV10 spin–orbit single point in our DFT code (108 atoms): 20 s on one H200.", "r²SCAN+rVV10 spin–orbit single point with a search for a lower electronic state in our DFT code, 4 runs (108 atoms): 38 to 80 s each on one H100."]}